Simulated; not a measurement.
{"formula": "Cs2RbSn2Br7", "space_group": "I4/mmm", "property": "electric field gradients and quadrupole couplings", "method": {"name": "r²SCAN+rVV10", "program": "dft", "known_error": "In our tests on 74 crystals, 83 quadrupole couplings of various elements lay typically 10% from the measured ones, and within 25% four times in five, though small ones can be far off."}, "notes": ["The gradients are for atoms at rest. Vzz is the tensor's principal value of largest size. A coupling is the size of eQVzz/h, for the isotope's tabulated quadrupole moment Q (Stone, IAEA, INDC(NDS)-0833, 2021). A site's number counts its element's sites in the structure's order.", "Spin–orbit coupling is left out, which can move the gradients at and beside Sn. In our tests it moved some heavy elements' by next to nothing, and Bi's in Bi₂Se₃ by over half.", "The remaining notes are on the crystal's structure and ground state.", "With spin–orbit coupling a gap in r²SCAN+rVV10 is usually too narrow, so it needn't be nearer the real one than the gap without."], "caution": "The crystal's structure or ground state is in some doubt; see the notes after the results.", "values": {"sites": {"Cs": {"Vzz_1e21_V_per_m2": -2.95, "asymmetry": 0.0, "isotope": "133Cs", "quadrupole_coupling_size_MHz": 0.245, "highest_NQR_line_MHz": 0.052}, "Rb": {"Vzz_1e21_V_per_m2": 0.54, "asymmetry": 0.0, "isotope": "87Rb", "quadrupole_coupling_size_MHz": 1.76, "highest_NQR_line_MHz": 0.879}, "Sn": {"Vzz_1e21_V_per_m2": -0.41, "asymmetry": 0.0}, "Br1": {"Vzz_1e21_V_per_m2": 20.7, "asymmetry": 0.0, "Vzz_axis": "along c (towards a neighbouring Sn)", "isotope": "79Br", "quadrupole_coupling_size_MHz": 155, "highest_NQR_line_MHz": 77.3}, "Br2": {"Vzz_1e21_V_per_m2": 12.1, "asymmetry": 0.0, "Vzz_axis": "along c (towards a neighbouring Sn)", "isotope": "79Br", "quadrupole_coupling_size_MHz": 90.6, "highest_NQR_line_MHz": 45.3}, "Br3": {"Vzz_1e21_V_per_m2": 21.6, "asymmetry": 0.1, "Vzz_axis": "at right angles to c (towards a neighbouring Sn)", "isotope": "79Br", "quadrupole_coupling_size_MHz": 161, "highest_NQR_line_MHz": 80.7}}}, "structure": {"cell": {"a": 5.753, "c": 29.17}, "sites": [["Cs", "4e", 0, 0, 0.1791], ["Rb", "2a", 0, 0, 0], ["Sn", "4e", 0, 0, 0.3999], ["Br", "2b", 0, 0, 0.5], ["Br", "4e", 0, 0, 0.3005], ["Br", "8g", 0, 0.5, 0.0942]], "relaxed_in": "r²SCAN+rVV10", "starting_structure": "a calculated one from the Alexandria database"}, "ground_state": {"method": "r²SCAN+rVV10", "program": "dft", "energy_above_hull_meV_per_atom": 34, "magnetic_order": "none"}, "notes_on_the_results": {"notes": ["By Löwdin's projections, Br1's p orbital along the axis of Vzz holds 1.65 electrons, and the two across it 1.93 each on average; Br2's p orbital along the axis of Vzz holds 1.71 electrons, and the two across it 1.88 each on average; Br3's p orbital along the axis of Vzz holds 1.63 electrons, and the two across it 1.89 each on average. These counts move charge from anions to cations, so they compare only between sites with like neighbours, and to about 0.03 electron. In our tests such counts followed large changes of a gradient, but not always those of about 10%.", "The remaining notes are on the crystal's structure and ground state.", "At its size, the gap in r²SCAN+rVV10 is typically 20 to 40% too narrow, by our tests, and can be under half the real one."]}, "run_times": {"this_property": ["r²SCAN+rVV10 single point with electric field gradients (12 atoms, 100 k-points): 33 s on 4 vCPUs (Intel Xeon).", "r²SCAN+rVV10 single point (12 atoms, 100 k-points): 34 s on 4 vCPUs (Intel Xeon).", "Together these used 4.5 vCPU-minutes."]}}